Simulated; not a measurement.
{"formula": "LiMg3(PO4)(P2O7)", "space_group": "Pnma", "property": "relaxed structure and formation energy", "method": {"name": "r²SCAN", "program": "dft", "known_error": "On oxides and halides in our tests, it missed measured formation enthalpies by 0.07 eV per atom and volumes by 1% on average. Its competing phases and elements may have used any of our builds. Put on one zero, their energies agreed within 0.13 meV per atom in nine of ten, but about one magnetic run in fifty ended in another state."}, "notes": ["A learned potential took the relaxation's first steps, and DFT finished it. No distortion of lower symmetry was looked for, except any that an order of spins or orbitals brings, so the crystal may be unstable against one.", "The hull is built from a list of measured and predicted phases of these elements, in the same method. Most of those were relaxed by a learned potential and then loosely by DFT, which in a few left the potential's cell as it was.", "A label such as Mg1 counts that element's sites, in the structure's order.", "The formation energy is relative to bcc Li, hcp Mg, black P (measured enthalpies usually start from red P or else from white P, which lies higher) and O₂ molecules.", "Our list of phases has no other structure of this formula, so none was compared.", "The gap in r²SCAN is typically 20 to 30% too narrow, by our tests."], "values": {"formation_energy_eV_per_atom": -2.773, "energy_above_hull_meV_per_atom": 0, "cohesive_energy_eV_per_atom": 5.45, "band_gap_eV": 6.32, "gap_is_direct": true, "least_direct_gap_eV": 6.32, "density_g_per_cm3": 2.92, "volume_Å3_per_atom": 11.04, "magnetic_order": "none", "dimensions_of_bonding": 3, "is_polar": false, "nearest_neighbours_Å": {"P–O": 1.51, "Li–O": 1.87, "Mg–O": 1.96}, "neighbours": {"Li": "4 O (2 at 1.87, 1 at 1.96 and 1 at 2.36 Å) [LiO₄, with angles of 71, 99, 113 and 128°]", "Mg1": "6 O (2 at 1.96, 2 at 2.08 and 2 at 2.16 Å) [MgO₆ octahedron, uneven bonds, angles 82 to 98°]", "Mg2": "6 O at 1.99 to 2.21 Å [MgO₆ octahedron, uneven bonds, angles 68 to 114°]", "P1 and P2": "4 O at 1.51 to 1.62 Å", "O1": "1 P at 1.54 Å, 2 Mg at 2.14 Å and 1 Li at 2.36 Å", "O2": "2 P at 1.62 Å (136° apart)", "O3": "1 P at 1.56 Å, 1 Li at 1.96 Å and 2 Mg at 2.21 Å", "O4, O5 and O7": "1 P at 1.52 to 1.53 Å and 2 Mg at 1.96 to 2.16 Å", "O6": "1 P at 1.51 Å, 1 Li at 1.87 Å and 1 Mg at 2.08 Å"}, "shortest_distances_of_other_pairs_Å": {"Mg–Mg": 3.12, "Li–Mg": 3.16}, "lowest_mixture_of_other_formulas": [{"formula": "Mg2P2O7", "space_group": "P2_1/c", "share_of_atoms": 0.611, "formation_energy_eV_per_atom": -2.772, "structure_is_from": "the Materials Project"}, {"formula": "LiMgPO4", "space_group": "Pnma", "share_of_atoms": 0.389, "formation_energy_eV_per_atom": -2.772, "structure_is_from": "the Materials Project"}], "energy_above_that_mixture_meV_per_atom": 0}, "measured": ["Measured at 298 K: a = 9.039 Å, b = 10.607 Å and c = 8.307 Å (Kim et al., Journal of Solid State Chemistry, 2015; COD 1562045). The relaxed volume is 0.2% smaller. In the measured cell, the relaxed fractional coordinates put every atom within 0.13 Å of its measured place.", "Measured: volume 11.06 Å³/atom (298 K, diffraction)."], "structure": {"cell": {"a": 9.057, "b": 10.596, "c": 8.279}, "sites": [["Li", "4c", 0.1882, 0.25, 0.0233], ["Mg", "4a", 0, 0, 0], ["Mg", "8d", 0.0445, 0.0904, 0.3591], ["P", "4c", 0.3507, 0.25, 0.289], ["P", "8d", 0.2124, 0.1087, 0.7136], ["O", "4c", 0.1819, 0.25, 0.3083], ["O", "4c", 0.2607, 0.25, 0.6618], ["O", "4c", 0.391, 0.25, 0.1064], ["O", "8d", 0.076, 0.6319, 0.8563], ["O", "8d", 0.0997, 0.063, 0.5889], ["O", "8d", 0.1508, 0.1156, 0.8827], ["O", "8d", 0.1482, 0.5291, 0.2007]], "relaxed_in": "r²SCAN", "before_relaxation": {"source": "a measured one from the Crystallography Open Database", "space_group": "Pnma", "cell": {"a": 9.039, "b": 10.607, "c": 8.307}, "sites": [["Li", "4c", 0.1738, 0.25, 0.0237], ["Mg", "4a", 0, 0, 0], ["Mg", "8d", 0.0463, 0.0898, 0.3591], ["P", "4c", 0.352, 0.25, 0.2873], ["P", "8d", 0.2117, 0.1093, 0.7142], ["O", "4c", 0.1836, 0.25, 0.311], ["O", "4c", 0.2654, 0.25, 0.6648], ["O", "4c", 0.3914, 0.25, 0.1058], ["O", "8d", 0.0783, 0.6323, 0.8601], ["O", "8d", 0.0989, 0.0651, 0.5907], ["O", "8d", 0.149, 0.1155, 0.8848], ["O", "8d", 0.1498, 0.5265, 0.1994]]}}, "notes_on_the_results": {"notes": ["Through its 4 O, Li shares an edge with 1 P, and corners with 6 Mg and 2 P. Through its 6 O, Mg1 shares edges with 2 Mg, and corners with 2 Li and 6 P. Through its 6 O, Mg2 shares edges with 3 Mg and 1 P, and corners with 2 Li and 4 P. Through its 4 O, P1 shares edges with 1 Li and 2 Mg, and corners with 4 Mg. Through its 4 O, P2 shares corners with 1 Li, 5 Mg and 1 P (P–O–P 136°).", "The relaxed crystal is itself among the listed phases, one from the Materials Project, and the Materials Project or the COD lists a sample in its space group.", "No moments survive from a start with parallel spins.", "The band gap is direct, at Γ."]}, "run_times": {"relaxation_and_ground_state": ["The learned potential PET-MAD, first guess at the structure, which DFT may not use (72 atoms): 25 s on 4 vCPUs (AMD EPYC).", "r²SCAN single point, 2 runs (72 atoms): 68 s (3×3×3 k-mesh, spin-polarised) and 2.1 min (54 k-points) on 4 vCPUs (Intel Xeon).", "r²SCAN relaxation (72 atoms, 3×3×3 k-mesh, 5 steps): 14 s on 16 vCPUs (AMD EPYC).", "r²SCAN single point with band energies (72 atoms, 3×3×3 k-mesh, bands at 47 k-points): 4 s on one H100 GPU.", "r²SCAN single point with band energies (72 atoms, 3×3×3 k-mesh, bands at 4 k-points): 40 s on 4 vCPUs (Intel Xeon 6975P-C).", "Together these used 21 vCPU-minutes and 4 s of an H100."]}}